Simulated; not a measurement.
{"formula": "Ca2Ni3", "space_group": "Immm", "property": "optical response and colour of a metal", "method": {"name": "r²SCAN", "program": "dft", "known_error": "In our tests on 21 metals, its reflectance near 633 nm missed the measured one by 4 percentage points in the median, but by 19 to 28 in copper, TiN and AuAl₂, and in an earlier test by 38 in VN."}, "notes": ["The spectrum is that of independent particles, without local fields or spin–orbit coupling. The free electrons' damping isn't calculated, but taken as 0.1 eV. The transitions between bands are smeared by 0.1 eV, and their lifetimes, which would smooth peaks and dips, are left out.", "A reflectance is a flat surface's at normal incidence, and the colour is that of its mirror reflection in daylight. They and ε are means over polarisations. The film is free-standing and has that mean ε, and the sunlight is AM1.5G. The sphere is far smaller than the wavelength, and a value for a range is a mean over photon energy. The dip is the lowest clear local minimum from 390 to 750 nm, and its place is only rough.", "The lowest plasmon is taken as the first energy at which ε₁ rises through zero with an ε₂ under 2, or under 5 if that zero is sharp. The strongest peak of energy loss can lie far higher."], "caution": "The crystal's structure or ground state is in some doubt; see the notes after the results.", "values": {"unscreened_plasma_energy_of_free_electrons_eV": 3.37, "least_unscreened_plasma_energy_over_polarisations_eV": 2.61, "polarisation_of_plasmon_and_onset": "along a", "lowest_plasmon_eV": 6.55, "interband_onset_eV": null, "reflectance_percent": {"450 nm": 52, "550 nm": 53, "633 nm": 55, "650 nm": 55}, "permittivity_at_633_nm": {"ε1": -1.2, "ε2": 16}, "dip_in_reflectance": {"wavelength_nm": 410, "reflectance_percent": 45}, "interband_ε2": {"0.5 eV": 73, "0.75 eV": 35, "1 eV": 21, "1.25 eV": 17, "1.5 eV": 18, "2 eV": 16, "3 eV": 9.2, "5 eV": 4.8}, "plasmonic_quality_−ε1/ε2_at_633_nm": 0.08, "colour_CIELAB": {"L*": 78, "a*": 2, "b*": 2, "C*": 3}, "sunlight_absorbed_by_an_opaque_piece_percent": 44, "daylight_through_a_10_nm_film_percent": 30, "width_of_hyperbolic_range_eV": 0.0, "absorption_of_a_small_sphere_in_water_um2_per_um3": {"400 to 700 nm": 19, "700 to 1350 nm": 5.6}, "mean_interband_ε2_from_800_to_2500_nm": 28}, "structure": {"cell": {"a": 4.119, "b": 4.926, "c": 8.727}, "sites": [["Ca", "4i", 0, 0, 0.3058], ["Ni", "2b", 0, 0.5, 0.5], ["Ni", "4g", 0, 0.2459, 0]], "relaxed_in": "r²SCAN", "starting_structure": "a calculated one from the Alexandria database"}, "ground_state": {"method": "r²SCAN", "program": "dft", "energy_above_hull_meV_per_atom": 22, "magnetic_order": "none"}, "notes_on_the_results": {"notes": ["The free electrons' plasma energy is 3.37 eV (3.9 along a, 3.4 along b and 2.6 along c). The plasmon is given for light polarised along a, where the crystal conducts best. With the transitions between bands, the lowest plasmon lies at 6.55 eV, where that polarisation's ε₁ rises through zero and ε₂, with the free electrons' part, is 1.7. By axis, the lowest plasmons are: 6.55 eV along a, none under 8 eV along b and none under 8 eV (a zero at 0.67 eV is too damped) along c.", "For light polarised along a, the ε₂ of the transitions between bands is already over 1 at 0.3 eV, the lowest energy that is looked at, so no onset is given. A clear window, in which it stays under 1 just above the plasmon, is looked for only where the plasmon lies under 5 eV.", "At 633 nm, by axis, ε is −8.7 + 16i along a, −4.9 + 17i along b and 9.8 + 16i along c. Depending on the polarisation, it reflects 63% along a, 57% along b and 45% along c, a contrast of 18 points.", "The absorption of a small sphere of it in water has no strong, clear peak between 0.5 and 5 eV, but rises to 130 μm² per μm³ by 5 eV. The sphere's plasmon needs ε₁ near −3.5 and a small ε₂.", "From 0.68 eV to 3.61 eV, ε₁ is negative for one polarisation and positive for another, and that is the widest of several such stretches. But to count as hyperbolic it has to be larger in size than ε₂ in both, and no such range is 0.05 eV wide. Within that stretch it comes nearest at 0.95 eV, where ε is −23 + 26i along a, −30 + 38i along b and 7.4 + 8.3i along c.", "The remaining notes are on the crystal's structure and ground state.", "Another structure of this formula, one from Alexandria in space group Cmce, lies 13 meV per atom below the crystal."]}, "run_times": {"this_property": ["r²SCAN single point with independent-particle optics (5 atoms, 768 k-points, 384-point k-mesh for the optics, 90 bands, k·p interpolation between the k-points): 85 s on 4 vCPUs (AMD EPYC)."]}}